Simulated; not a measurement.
{"formula": "Sc2Co2Zn", "space_group": "Immm", "property": "magnetic ground state among collinear orders", "method": {"name": "r²SCAN", "program": "dft", "known_error": "On metals of V to Ni other than oxides and halides in our tests, it told rightly whether a magnet has a net moment or is an antiferromagnet in 82 of 96, made strong magnets' net moments 14% too large on average, and gave moments to 13 of 22 that have no magnetic order. Its competing phases and elements may have used any of our builds. Put on one zero, their energies agreed within 0.13 meV per atom in nine of ten, but about one magnetic run in fifty ended in another state."}, "notes": ["The moments are spins alone, and a site's is that within a sphere whose radius is about 0.4 of its atom's shortest bond.", "r²SCAN puts the magnetic metals Cr, Fe and Co too low in energy beside many of their compounds, so one that has been made can seem unstable, most of all where that element is among its competing phases.", "Plain r²SCAN's moments in the antiferromagnetic metals that we tested were about right where the measured ones are large, but 1 to 2 μB too high where those are about 2 μB or less. Plain r²SCAN also gives moments, small or large, to many metals that have no magnetic order."], "caution": "Some of these results are doubtful; see the notes after them.", "structure": {"cell": {"a": 4.05, "b": 5.159, "c": 7.457}, "sites": [["Sc", "4i", 0, 0, 0.2929], ["Co", "4g", 0, 0.2818, 0], ["Zn", "2b", 0, 0.5, 0.5]], "relaxed_in": "r²SCAN", "starting_structure": "a calculated one, made by putting other elements into a structure from the Materials Project or the Crystallography Open Database and relaxing it with the learned potential PET-OMat"}, "values": {"magnetic_order": "antiferromagnetic", "kind_of_order_is_decided_in_this_method": true, "net_moment_μB_per_formula_unit": 0.0, "site_moments_μB": {"Co": [0.89, -0.89], "Zn": [0.04, -0.04]}, "list_of_orders": [{"order": "the ground state's order (spins opposed in none of the Co–Co pairs at 2.90 Å, none at 4.04 Å and all at 4.26 Å)", "energy_meV_per_magnetic_atom": -16.9}, {"order": "spins opposed in all of the Co–Co pairs at 2.90 Å, all at 4.04 Å and half at 4.26 Å", "energy_meV_per_magnetic_atom": -8.6}, {"order": "parallel spins", "energy_meV_per_magnetic_atom": 0}, {"order": "spins opposed in none of the Co–Co pairs at 2.90 Å, all at 4.04 Å and half at 4.26 Å", "energy_meV_per_magnetic_atom": 16.7}]}, "ground_state": {"method": "r²SCAN", "program": "dft", "energy_above_hull_meV_per_atom": 75}, "notes_on_the_results": {"notes": ["By their coarse meshes of k-points, the list's energies can be several meV off.", "Spins are parallel out to 4.05 Å, and opposed in all of the Co–Co pairs at 4.26 Å and in none at 4.63 Å. The spins form alternating (001) layers, 3.7 Å apart.", "This is the lowest state found from 11 collinear starts. The list's distances and energies, per Co, are from rougher runs with fewer k-points, on the structure relaxed from parallel spins. With the two compared states relaxed and with the full k-points, this state lies 16.8 meV per Co below parallel spins. The list leaves out further states, from +17.8 up."]}}